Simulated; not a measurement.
{"formula": "Ca2RhIrN2", "space_group": "Pmmm", "property": "relaxed structure and formation energy", "method": {"name": "r²SCAN", "program": "dft", "known_error": "On compounds other than oxides and halides in our tests, it missed measured formation enthalpies by 0.06 eV per atom and volumes by 1.6% on average. Its competing phases and elements may have used any of our builds. Put on one zero, their energies agreed within 0.13 meV per atom in nine of ten, but about one magnetic run in fifty ended in another state."}, "notes": ["A learned potential took the relaxation's first steps, and DFT finished it. No distortion of lower symmetry was looked for, except any that an order of spins or orbitals brings, so the crystal may be unstable against one.", "The values with spin–orbit coupling rest on a further run, with no atom moved. All the others leave it out.", "The hull is built from a list of measured and predicted phases of these elements, in the same method. Most of those were relaxed by a learned potential and then loosely by DFT, which in a few left the potential's cell as it was.", "In our tests the cohesive energies of 22 transition metals missed by 0.4 eV per atom on average, and a compound carries its elements' errors in proportion.", "The states at the Fermi level are averaged over about 0.1 eV.", "A label such as N1 counts that element's sites, in the structure's order.", "The formation energy is relative to fcc Ca, fcc Rh, fcc Ir and N₂ molecules.", "Our list of phases has no other structure of this formula, so none was compared."], "structure": {"cell": {"a": 3.712, "b": 3.746, "c": 7.029}, "sites": [["Ca", "2q", 0, 0, 0.248], ["Rh", "1f", 0.5, 0.5, 0], ["Ir", "1h", 0.5, 0.5, 0.5], ["N", "1b", 0.5, 0, 0], ["N", "1g", 0, 0.5, 0.5]], "relaxed_in": "r²SCAN", "before_relaxation": {"source": "a calculated one from the Open Quantum Materials Database", "space_group": "Pmmm", "cell": {"a": 3.747, "b": 3.794, "c": 6.866}, "sites": [["Ca", "2q", 0, 0, 0.247], ["Rh", "1f", 0.5, 0.5, 0], ["Ir", "1h", 0.5, 0.5, 0.5], ["N", "1b", 0.5, 0, 0], ["N", "1g", 0, 0.5, 0.5]]}}, "values": {"formation_energy_eV_per_atom": -0.739, "energy_above_hull_meV_per_atom": 0, "cohesive_energy_eV_per_atom": 5.12, "band_gap_eV": 0.0, "states_at_fermi_level_per_eV_per_atom": 0.39, "unenhanced_sommerfeld_coefficient_mJ_per_K2_per_mol_of_atoms": 0.92, "density_g_per_cm3": 6.85, "volume_Å3_per_atom": 16.29, "magnetic_order": "none", "formation_energy_with_spin_orbit_eV_per_atom": -0.735, "band_gap_with_spin_orbit_eV": 0.0, "states_at_fermi_level_with_spin_orbit_per_eV_per_atom": 0.4, "dimensions_of_bonding": 3, "is_polar": false, "nearest_neighbours_Å": {"Ir–N": 1.86, "Rh–N": 1.87, "Ca–N": 2.55}, "neighbours": {"Ca": "4 N (2 at 2.55 and 2 at 2.58 Å), 4 Rh at 3.16 Å and 4 Ir at 3.18 Å [CaN₄ tetrahedron, angles 93 to 118°]", "Rh": "2 N at 1.87 Å (180° apart) and 8 Ca at 3.16 Å", "Ir": "2 N at 1.86 Å (180° apart) and 8 Ca at 3.18 Å", "N1": "2 Rh at 1.87 Å (180° apart) and 4 Ca at 2.55 Å [NRh₂Ca₄ octahedron, angles 86 to 94°]", "N2": "2 Ir at 1.86 Å (180° apart) and 4 Ca at 2.58 Å [NIr₂Ca₄ octahedron, uneven bonds, angles 87 to 93°]"}, "shortest_distances_of_other_pairs_Å": {"Ca–Ca": 3.49, "Rh–Ir": 3.51, "Rh–Rh": 3.71, "Ir–Ir": 3.71}, "lowest_mixture_of_other_formulas": [{"formula": "CaIrN", "space_group": "P4_2/mmc", "share_of_atoms": 0.5, "formation_energy_eV_per_atom": -0.755, "structure_is_from": "OQMD"}, {"formula": "CaRhN", "space_group": "P4_2/mmc", "share_of_atoms": 0.5, "formation_energy_eV_per_atom": -0.718, "structure_is_from": "Alexandria"}], "energy_above_that_mixture_meV_per_atom": -2}, "notes_on_the_results": {"notes": ["Through its 4 N, Ca shares edges with 2 Ca, and corners with 8 Ca (Ca–N–Ca 93 to 180°). That count leaves out Rh and Ir.", "The relaxed crystal is itself among the listed phases, one from OQMD.", "No lower state came from starting with parallel or opposed spins."]}, "run_times": {"relaxation_and_ground_state": ["The learned potential PET-MAD, first guess at the structure, which DFT may not use (6 atoms): 10 s on 4 vCPUs (AMD EPYC).", "r²SCAN single point, 12 runs: from 7 s (6 atoms, 384 k-points, light settings) to 29 s (12 atoms, 168 k-points, spin-polarised, light settings) on 4 vCPUs (AMD EPYC), summing to 3.1 min.", "r²SCAN relaxation (6 atoms, 392 k-points, 6 steps): 17 s on 4 vCPUs (AMD EPYC).", "r²SCAN relaxation (6 atoms, 900 k-points, 5 steps): 19 s on 16 vCPUs (AMD EPYC).", "r²SCAN single point with band energies (6 atoms, 448 k-points, bands at 373 k-points): 10 s on 16 vCPUs (AMD EPYC).", "r²SCAN single point with density of states (6 atoms, 216 k-points, 1,728-point k-mesh for the density of states): 27 s on 4 vCPUs (AMD EPYC).", "r²SCAN+SOC single point with density of states (6 atoms, 216 k-points, 1,728-point k-mesh for the density of states): 18 s on 16 vCPUs (AMD EPYC).", "Together these used 29 vCPU-minutes."]}}